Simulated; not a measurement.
{"formula": "SrPt2Zn2", "space_group": "I4/mmm", "property": "plasma frequency and Fermi velocity", "method": {"name": "r²SCAN", "program": "The DFT code and BoltzTraP2 26.3.1", "known_error": "In our tests on 28 metals, its plasma frequencies missed the measured ones by 13% in the median and were mostly too high, most of all in the magnets Fe and FeSn, at 1.7 and 2.6 times the measured."}, "notes": ["BoltzTraP2 interpolated the bands from 1237 irreducible k-points. The sums over the Fermi surface are at 300 K, without spin–orbit coupling. The plasma frequency is Drude's, unscreened. All electrons are taken to have one mean free path λ, which isn't calculated. Correlations that make electrons heavier are left out."], "structure": {"cell": {"a": 4.229, "c": 11.03}, "sites": [["Sr", "2a", 0, 0, 0], ["Pt", "4e", 0, 0, 0.3805], ["Zn", "4d", 0, 0.5, 0.25]], "relaxed_in": "r²SCAN", "starting_structure": "a calculated one from the Open Quantum Materials Database"}, "values": {"plasma_frequency_eV": 4.93, "rms_fermi_velocity_1e5_m_per_s": 7.44, "resistivity_times_mean_free_path_1e-16_ohm_m2": 15.9, "lowest_plasma_frequency_eV": 4.88, "highest_plasma_frequency_eV": 5.03, "resistivity_times_mean_free_path_along_best_axis_1e-16_ohm_m2": 15.1, "resistivity_times_mean_free_path_along_worst_axis_1e-16_ohm_m2": 16.3}, "ground_state": {"method": "r²SCAN", "program": "dft", "energy_above_hull_meV_per_atom": 14, "magnetic_order": "none"}, "notes_on_the_results": {"notes": ["The plasma frequency is 4.88 eV in the ab plane and 5.03 along c, with a root mean square of 4.93. On their own k-mesh, these sums have 0.33 states per eV and atom at the Fermi level.", "The resistivity times λ is 16.3 × 10⁻¹⁶ Ω m² in the ab plane and 15.1 along c, with a harmonic mean of 15.9."]}, "run_times": {"this_property": ["r²SCAN single point with band energies, 5 runs (5 atoms, 512 k-points): from 12 s (bands at 89 k-points) to 28 s (bands at 320 k-points) on 4 vCPUs (AMD EPYC), summing to 1.8 min.", "r²SCAN single point with band energies, 2 runs (5 atoms, 512 k-points): 8 s (bands at 525 k-points) and 11 s (bands at 1,237 k-points) on 16 vCPUs (AMD EPYC).", "BoltzTraP2, band interpolation and Boltzmann transport, 4 runs (5 atoms, 5 bands): from 7 s (89 irreducible k-points) to 14 s (1,237 irreducible k-points) on 4 vCPUs (AMD EPYC), summing to 41 s.", "Together these used 15 vCPU-minutes."]}}